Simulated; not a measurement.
{"formula": "Cu2Pt(NH3)2(CN)6", "space_group": "P-3m1", "property": "spin–orbit splittings at the band edges", "method": {"name": "r²SCAN with spin–orbit coupling", "program": "dft", "known_error": "In our tests on 11 semiconductors with no atom heavier than tellurium, r²SCAN's split-off energies were typically 5% under the measured ones (in Carrier and Wei, arXiv:cond-mat/0403409), while its gaps are usually too narrow, and its spin splittings have had only one test against measurement (Sakano et al., arXiv:1205.3005)."}, "notes": ["The bands, and so the gap, were made self-consistent with spin–orbit coupling, with no atom moved.", "The crystal has an inversion, which with time reversal keeps every level twofold, so no band's spins are split.", "Coordinates of k are in the reciprocal axes of the conventional cell.", "The remaining notes are on the crystal's structure and ground state.", "The gap in r²SCAN+rVV10 is typically 20 to 30% too narrow, by our tests."], "caution": "The crystal's structure or ground state is in some doubt; see the notes after the results.", "values": {"r²SCAN_gap_without_the_coupling_eV": 2.45, "r²SCAN_gap_with_the_coupling_eV": 2.43, "valence_top_at": "near k = (0.21, 0, 0.5)", "conduction_bottom_at": "L", "valence_spin_splitting_meV": 0, "valence_spin_splitting_coefficient_α_eV_Å": 0, "conduction_spin_splitting_meV": 0, "conduction_spin_splitting_coefficient_α_eV_Å": 0}, "structure": {"cell": {"a": 7.713, "c": 5.727}, "sites": [["Cu", "2d", "1/3", "2/3", 0.4195], ["Pt", "1a", 0, 0, 0], ["C", "6i", 0.1242, 0.8758, 0.1979], ["N", "2d", "1/3", "2/3", 0.7777], ["N", "6i", 0.1992, 0.8008, 0.2988], ["H", "6i", 0.4035, 0.5965, 0.8458]], "relaxed_in": "r²SCAN+rVV10", "starting_structure": "a calculated one from the Materials Cloud three-dimensional crystals database, as copied in the data set Massive Atomic Diversity"}, "ground_state": {"method": "r²SCAN+rVV10", "program": "dft", "energy_above_hull_meV_per_atom": 263, "magnetic_order": "none"}, "notes_on_the_results": {"notes": ["Without the coupling, neither edge is a threefold level that lies clear of the other bands, so no split-off energy is given.", "The remaining notes are on the crystal's structure and ground state.", "The crystal's relaxation moved far from the starting structure."]}, "run_times": {"this_property": ["r²SCAN single point, 2 runs (23 atoms): 12 s (36 k-points) and 19 s (175 k-points) on 4 vCPUs (AMD EPYC).", "r²SCAN single point with band energies, 3 runs (23 atoms, 36 k-points): from 7 s (bands at 33 k-points) to 9 s (bands at 60 k-points) on 16 vCPUs (AMD EPYC), summing to 24 s.", "r²SCAN+SOC single point with band energies (23 atoms, 36 k-points, with a search for the band edges over many further k-points): 12 s on 16 vCPUs (AMD EPYC).", "Together these used 12 vCPU-minutes."]}}